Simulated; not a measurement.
{"film": "amorphous In–Ga–Zn oxide (In:Ga:Zn = 1:1:2)", "defect": "one H in an oxygen vacancy", "method": "Plane-wave PAW DFT in VASP 6.6.1, with the potentials In_d, Ga_d_GW, Zn, O and H, at 450 eV, in a periodic amorphous cell of about 72 metal atoms, made self-consistent at the one k-point (¼, ¼, ¼). Each run begins with a rough one in PBEsol, which in a charged cell gives a BRMIX warning, as it starts from neutral atoms. Every run is a single point at a structure that r²SCAN relaxed in our DFT code, in a cell that a learned potential had quenched. A defect's structure is a minimum from a search about one site. It needn't be the lowest there, nor its charge the stable one. The cell has one defect for about 100 O, and a uniform background cancels any charge. Its O are matched to the perfect film's by the least movement, which also names any vacant site, and a distance from the defect is from the nearest of that site and its H. r²SCAN and LAK are meta-GGAs, and HSE06 is a screened hybrid. A shift is a core electron's binding energy, as XPS sees it, less its element's mean in the perfect cell. An initial-state shift has no hole, and is that of the depth of r²SCAN's 1s level, for the metals too. A shift with the hole comes from the cost in total energy of taking an electron from one atom's O 1s, In 3d, Ga 2p or Zn 2p shell and out of the cell, while the valence electrons relax, without spin, and the atoms and the other core electrons are held. That cost less the 1s level's depth is set against its mean over eight O, or two atoms of that metal, drawn at random from the perfect cell, and the difference is added to the initial-state shift. A defect's cell is aligned with the perfect one on the levels of the half of the atoms that lie furthest from the defect. The atoms described are any hydroxyl's O, the nearest metal to any H on metal and, where electrons are trapped, the nearby metal or pair of metals whose spheres gain most s electrons in r²SCAN. Beside an H, those must also match the metals that hold the electrons in our DFT code. If that leaves no O or no metal, the most changed one is added, which is that within 4 Å whose 1s level the defect moves most, up or down. In, Ga and Zn count as bonded to O within 2.65, 2.35 and 2.5 Å, and to H within 2.45, 2.2 and 2.25, and H to O within 1.3.", "film's_making": "The film is modelled by 8 cubic, periodic and stoichiometric cells of 162 atoms, with no surface and no hydrogen of their own. A learned potential cooled each from a melt, at 30 K/ps from 1,900 to 700 K, at no pressure. Most compositions were cooled more slowly, but those like this one then tend to crystallise. r²SCAN relaxed the cells to zero pressure, though a cube keeps a shear stress of about 1 GPa, and aged them: it put a vacancy (neutral, and +2) or a proton at each O, or a hydride beside each metal atom, relaxed, undid that and relaxed again, and kept any form that was over 0.04 eV lower with no O–O or metal–metal bond. A wider search can still find lower ones. A sputtered or ALD film isn't made so, and its structure may differ.", "known_errors": "An initial-state shift can have the wrong sign beside a defect: in our first 450 or so defects, r²SCAN's hole added 0.4 to 1.0 eV at a hydroxyl, and took 0.3 to 1.0 eV from a metal with trapped electrons, 0.2 ± 0.1 from a hydride's metal and 0.1 ± 0.2 from an O beside a vacancy. Beside a charged defect that was alone, with no free carriers, the shifts would be roughly 0.2 eV higher for each positive charge and lower for each negative one, which can be 100% of them, and that isn't added. The few drawn atoms leave the zero of the shifts with a hole unsure by about 0.04 eV, or 8% of a shift of 0.5 eV. In five defects' cells, a cutoff of 600 eV or four k-points moved r²SCAN's shifts by at most 0.01 eV, or 2% of their mean size. Between gases, such shifts were within about 5% of those of PySCF with all electrons, though each metal had only two or three gases. No larger cell was tried, and no second code has repeated a film.", "lab_check": "Against hydroxyls' measured O 1s shifts in eight crystalline hydroxides and oxyhydroxides, r²SCAN's were 14% (0.16 eV) off on average, mostly too small, which passes our bar of 25%. LAK's and HSE06's were 12% off. In amorphous InGaZnO₄, ZnGa₂O₄ and ZnAl₂O₄, seven separations of O 1s from a metal's line, less the same in that metal's own oxide, were 92% (0.23 eV) off in r²SCAN, which misses that bar, though the sources themselves scatter by 0.1 to 0.3 eV. The shifts of metal–metal bonds in GaSe and InSe had the right sign and were 33% too small, but are too few for a test. No shift at a vacancy or a hydride was checked.", "series": "XPS shifts: single H atoms in oxygen vacancies in amorphous In–Ga–Zn oxide (In:Ga:Zn = 1:1:2)", "cell": {"name": "cell 4, site 136", "atoms_with_no_defect": "In18 Ga18 Zn36 O90", "side_Å": 12.73, "film's_density_g/cm³": 5.67}, "charge": "−1", "hydrogen_is": "H on metal", "metals_about_the_vacant_site_in_the_perfect_film": "InGaZn2", "atoms_within_4_Å_of_the_defect_or_described_below,_by_their_numbers_in_this_cell,_xyz_in_Å": "the vacant site: 0.07 0.37 -0.91; H 161: 0.00 0.00 0.00; Zn 59: -0.98 -1.25 -0.22; Ga 35: 0.86 0.49 1.42; In 9: -0.54 0.98 -3.07; Zn 46: 1.40 -0.57 -2.60; O 118: 1.33 -1.31 1.82; O 106: -0.28 1.85 1.91; O 101: 2.56 1.01 0.90; O 137: -2.76 -0.58 -0.80; O 144: 2.35 -1.60 -1.18; Zn 48: 1.73 -2.53 0.40; O 160: -0.64 3.41 -0.71; O 100: -0.98 -2.73 -1.54; O 113: 2.84 0.77 -2.65; O 157: -1.92 -2.46 1.08; O 75: -2.42 1.93 -2.63; Ga 28: -3.29 1.11 -1.14; O 105: 0.57 2.72 -3.62; In 2: 3.73 0.06 -0.72; Ga 24: 2.30 2.53 -2.94; O 143: 1.32 0.45 3.64; O 151: 2.49 3.44 -1.37", "about_this_form": ["A wider search in r²SCAN has since found a lower form at this site and charge.", "Its H is bonded as at charge +1, and metals nearby trap the two further electrons. Except in Ga-rich films with no In, such forms nearly always lie over their site's form at +1 in HSE06, even with the Fermi level at the conduction edge.", "The film doesn't go back once this defect is undone, so its changes include a lasting rearrangement."], "atoms": [{"line": "O 1s of atom 160", "is": "the most changed O within 4 Å", "neighbours_(and_how_many_O_each_metal_has)": "Zn at 1.88 Å (4 O), Zn at 1.90 Å (4 O), In at 2.13 Å (5 O)", "from_the_defect_Å": 3.12, "in_the_perfect_film": "Zn at 1.91 Å (4 O), Zn at 1.98 Å (4 O), In at 2.04 Å (4 O), In at 2.32 Å (6 O)", "moved_from_there_Å": 0.25, "initial-state_shift_in_r²SCAN_eV": -0.75, "of_which_the_change_from_the_perfect_film_eV": -1.2, "shift_with_the_hole_eV": {"r²SCAN": -0.91, "LAK": -0.92, "HSE06": -0.95}}, {"line": "Zn 2p of atom 59", "is": "the nearest metal to an H on metal", "neighbours": "O at 1.98, 1.98 and 2.02 Å; H at 1.61 Å; nearest metal Zn at 2.94 Å", "from_the_defect_Å": 1.61, "in_the_perfect_film": "O at 2.00, 2.01, 2.05, 2.05 and 2.25 Å; nearest metal Ga at 2.87 Å", "moved_from_there_Å": 0.22, "initial-state_shift_in_r²SCAN_eV": 0.92, "of_which_the_change_from_the_perfect_film_eV": 0.71, "shift_with_the_hole_eV": {"r²SCAN": 0.44, "LAK": 0.42, "HSE06": 0.45}}, {"line": "In 3d of atom 9", "is": "a metal with a share of the trapped electrons", "neighbours": "O at 2.14, 2.15 and 2.26 Å; nearest metal Zn at 2.53 Å", "from_the_defect_Å": 2.33, "in_the_perfect_film": "O at 2.03, 2.03, 2.04 and 2.09 Å; nearest metal Zn at 3.16 Å", "moved_from_there_Å": 1.53, "s_electrons_gained_in_r²SCAN": 0.21, "initial-state_shift_in_r²SCAN_eV": 0.32, "of_which_the_change_from_the_perfect_film_eV": -0.14, "shift_with_the_hole_eV": {"r²SCAN": -0.15, "LAK": -0.16, "HSE06": -0.14}}, {"line": "Zn 2p of atom 46", "is": "a metal with a share of the trapped electrons", "neighbours": "O at 1.97, 2.00 and 2.01 Å; nearest metal In at 2.53 Å", "from_the_defect_Å": 2.34, "in_the_perfect_film": "O at 1.87, 1.91, 2.03 and 2.08 Å; nearest metal In at 3.05 Å", "moved_from_there_Å": 0.24, "s_electrons_gained_in_r²SCAN": 0.05, "initial-state_shift_in_r²SCAN_eV": 0.78, "of_which_the_change_from_the_perfect_film_eV": 0.61, "shift_with_the_hole_eV": {"r²SCAN": 0.12, "LAK": 0.06, "HSE06": 0.12}}], "other_atoms_within_4_Å": {"columns": "the atom (and its neighbours), its distance from the defect in Å, its initial-state shift in r²SCAN, and the change in that from the perfect film, in eV", "rows": ["Ga 35 (4 O and 1 H, was 4 O) 1.73 0.43 0.05", "O 118 (InGaZn2) 2.61 -0.01 -0.80", "O 106 (In2Ga) 2.68 -0.16 -0.25", "O 101 (InGaZn2) 2.89 -0.15 -0.28", "O 137 (In2GaZn) 2.93 0.33 0.04", "O 144 (In2Zn2) 3.03 0.61 0.11", "Zn 48 (3 O) 3.09 0.57 -0.29", "O 100 (InZn3) 3.29 0.28 0.13", "O 113 (InGaZn) 3.30 -0.19 0.07", "O 157 (InZn3) 3.31 -0.05 0.39", "O 75 (InGa2Zn, was InGa2) 3.40 1.19 0.42", "Ga 28 (4 O) 3.45 0.77 0.19", "O 105 (InGaZn) 3.62 -0.15 -0.51", "In 2 (6 O) 3.68 -0.21 0.03", "Ga 24 (4 O) 3.71 -0.35 -0.05", "O 143 (In3Ga, was In3Zn) 3.89 -0.20 -0.44", "O 151 (GaZn2) 3.94 -0.60 -0.18"]}, "initial-state_shifts_in_r²SCAN_of_the_cell's_89_O": {"mean_change_from_the_perfect_film_of_the_13_within_4_Å_eV": -0.19, "greatest_eV": {"here": 1.19, "at_the_same_sites_in_the_perfect_film": 0.8}, "number_over_+0.8_eV": {"here": 2, "at_the_same_sites_in_the_perfect_film": 0}}, "rough_addition_to_the_shifts_beside_the_defect_if_it_were_alone,_with_no_background_or_free_carriers,_as_a_point_charge_in_the_film's_calculated_static_permittivity_eV": -0.23, "mean_seconds_for_one_hole_on_16_vCPUs,_with_the_last_two_starting_from_r²SCAN's_orbitals": {"the start in PBEsol": 251, "r²SCAN": 406, "LAK": 448, "HSE06": 2715}, "run_times": ["r²SCAN ground state, with core levels and field gradients, in VASP, 2 runs (162 atoms): 626 to 636 s each on 16 vCPUs (AMD EPYC, Intel Xeon).", "single points with a core hole in r²SCAN, then LAK, then HSE06, in VASP, 4 runs (162 atoms): 3,489 to 4,421 s each on 16 vCPUs (AMD EPYC, Intel Xeon).", "LAK ground state, with core levels and field gradients, in VASP (162 atoms): 589 s on 16 vCPUs (AMD EPYC).", "HSE06 ground state, with core levels and field gradients, in VASP (162 atoms): 2,956 s on 16 vCPUs (Intel Xeon)."]}